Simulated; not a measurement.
{"formula": "Ti3Co2", "space_group": "P4/mmm", "property": "relaxed structure and formation energy", "method": {"name": "r²SCAN", "program": "dft", "known_error": "On magnetic metals in our tests, it missed measured formation enthalpies by 0.08 eV per atom and volumes by 2% on average. Its competing phases and elements may have used any of our builds. Put on one zero, their energies agreed within 0.13 meV per atom in nine of ten, but about one magnetic run in fifty ended in another state."}, "notes": ["A learned potential took the relaxation's first steps, and DFT finished it. No distortion of lower symmetry was looked for, except any that an order of spins or orbitals brings, so the crystal may be unstable against one.", "The hull is built from a list of measured and predicted phases of these elements, in the same method. Most of those were relaxed by a learned potential and then loosely by DFT, which in a few left the potential's cell as it was.", "In our tests the cohesive energies of 22 transition metals missed by 0.4 eV per atom on average, and a compound carries its elements' errors in proportion.", "The states at the Fermi level are averaged over about 0.1 eV.", "A label such as Ti1 counts that element's sites, in the structure's order.", "The formation energy is relative to ω-Ti (lower in r²SCAN than its usual form) and ferromagnetic fcc Co (lower in r²SCAN than its usual form).", "Our list of phases has no other structure of this formula, so none was compared.", "r²SCAN puts the magnetic metals Cr, Fe and Co too low in energy beside many of their compounds, so one that has been made can seem unstable, most of all where that element is among its competing phases. In our tests, the formation energies of CoSb, Co₂P, Zr₂Co, HfCo₂, FeGe, FeSi and Cr₃Si lay about 0.1 to 0.2 eV per atom above measured ones, but those of Pt's alloys with Cr or Fe (CrPt₃, FePt, FePt₃ and Fe₃Pt) lay about as far below.", "r²SCAN can give a metal moments that are too large, or that the real one lacks, and can choose the wrong order."], "caution": "Some of these results are doubtful; see the notes after them.", "structure": {"cell": {"a": 2.985, "c": 15.78}, "sites": [["Ti", "1a", 0, 0, 0], ["Ti", "1d", 0.5, 0.5, 0.5], ["Ti", "2g", 0, 0, 0.1894], ["Ti", "2g", 0, 0, 0.3792], ["Co", "2h", 0.5, 0.5, 0.0947], ["Co", "2h", 0.5, 0.5, 0.2829]], "relaxed_in": "r²SCAN", "before_relaxation": {"source": "a calculated one from the Alexandria database", "space_group": "P4/mmm", "cell": {"a": 2.98, "c": 15.673}, "sites": [["Ti", "1a", 0, 0, 0], ["Ti", "1d", 0.5, 0.5, 0.5], ["Ti", "2g", 0, 0, 0.1908], ["Ti", "2g", 0, 0, 0.3797], ["Co", "2h", 0.5, 0.5, 0.096], ["Co", "2h", 0.5, 0.5, 0.2827]]}}, "values": {"formation_energy_eV_per_atom": -0.31, "energy_above_hull_meV_per_atom": 16, "cohesive_energy_eV_per_atom": 5.01, "band_gap_eV": 0.0, "states_at_fermi_level_per_eV_per_atom": 0.71, "unenhanced_sommerfeld_coefficient_mJ_per_K2_per_mol_of_atoms": 1.68, "density_g_per_cm3": 6.17, "volume_Å3_per_atom": 14.06, "magnetic_order": "ferromagnetic", "kind_of_order_is_decided_in_this_method": false, "net_moment_μB_per_formula_unit": 1.62, "dimensions_of_bonding": 3, "is_polar": false, "nearest_neighbours_Å": {"Ti–Co": 2.58, "Ti–Ti": 2.84}, "neighbours": {"Ti1": "8 Co at 2.59 Å and 6 Ti at 2.99 Å", "Ti2": "12 Ti (8 at 2.84 and 4 at 2.99 Å)", "Ti3": "8 Co (4 at 2.58 and 4 at 2.59 Å) and 6 Ti at 2.99 Å", "Ti4": "4 Co at 2.60 Å and 9 Ti (4 at 2.84 and 5 at 2.99 Å)", "Co1": "8 Ti at 2.59 Å and 6 Co (1 at 2.97 and 5 at 2.99 Å)", "Co2": "8 Ti (4 at 2.58 and 4 at 2.60 Å) and 5 Co (1 at 2.97 and 4 at 2.99 Å)"}, "lowest_mixture_of_other_formulas": [{"formula": "TiCo", "space_group": "Pm-3m", "share_of_atoms": 0.8, "formation_energy_eV_per_atom": -0.408, "structure_is_from": "the Materials Project"}, {"formula": "Ti", "share_of_atoms": 0.2}], "energy_above_that_mixture_meV_per_atom": 16}, "notes_on_the_results": {"notes": ["The relaxed crystal is itself among the listed phases, one from Alexandria.", "The magnetic order is undecided, since the lowest states are too close to rank with confidence."]}, "run_times": {"relaxation_and_ground_state": ["The learned potential PET-OMat, first guess at the structure, which DFT may not use (10 atoms): 7 s on 4 vCPUs (Intel Xeon).", "r²SCAN single point, 34 runs: from 12 s (10 atoms, 64 k-points, spin-polarised) to 5.1 min (40 atoms, 128 k-points, spin-polarised, light settings) on 4 vCPUs, summing to 35 min.", "r²SCAN single point (20 atoms, 336 k-points, spin-polarised): 31 s on 16 vCPUs (AMD EPYC).", "r²SCAN relaxation, 2 runs (spin-polarised): 52 s (10 atoms, 324 k-points, 6 steps) and 3.8 min (20 atoms, 140 k-points, 5 steps) on 4 vCPUs.", "r²SCAN single point (10 atoms, 507 k-points, spin-polarised, light settings): 38 s on 4 vCPUs (AMD EPYC).", "r²SCAN single point with band energies (10 atoms, 676 k-points, bands at 169 k-points, spin-polarised): 67 s on 4 vCPUs (Intel Xeon 6975P-C).", "Together these used 2.9 vCPU-hours."]}}